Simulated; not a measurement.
{"formula": "Ni2GaSbO6", "space_group": "R3", "property": "infrared spectrum", "method": {"name": "r²SCAN+U (U = 2.4 eV on Ni), from the harmonic vibrations at Γ and the Born charges, with those charges from Berry phases, and with the electronic permittivity in HSE06", "program": "dft", "known_error": "In our tests of r²SCAN on 200 measured infrared and Raman lines of 41 crystals, half of the frequencies were within 1.6% and nine in ten within 7%, soft ones worst, but no intensity was compared with a measurement; none of those tests was on a magnet."}, "notes": ["In our tests HSE06's electronic permittivity was 5% below the measured one in MnO, and 7 to 25% below PBEsol+U's in four oxides.", "By symmetry, the optical modes are 9A + 9E, seen in both Raman and infrared spectra.", "Only a few kinds of bond are examined in naming a mode's motion, so it may also stretch others.", "The lines are at their harmonic, transverse frequencies. Stability away from Γ wasn't calculated. Intensities are areas, averaged over directions and for a mole of the formula as it's written. A relative one has the largest as 100. Brackets give the direction of the field that is absorbed. Only the main shares of the kinetic energy are given.", "The values leave out spin–orbit coupling.", "The remaining notes are on the crystal's structure and ground state.", "In our tests on oxides of divalent Mn or Ni, the gap in r²SCAN with a U was mostly too narrow, by up to 1.8 eV.", "r²SCAN+U can choose the wrong magnetic order, or give one to a crystal that really has none."], "caution": "Some of these results are doubtful; see the notes after them.", "values": {"infrared_active_lines": 18, "strongest_line_cm-1": 427, "its_intensity_km_per_mol": 1284, "total_intensity_km_per_mol": 6274, "highest_polar_longitudinal_frequency_cm-1": 718, "lines": [{"frequency_cm-1": 177, "symmetry": "A (∥ c)", "relative_intensity": 2, "raman_active": true, "kinetic_energy": "Ni 49%, Ga 33%, Sb 16%"}, {"frequency_cm-1": 215, "symmetry": "A (∥ c)", "relative_intensity": 12, "raman_active": true, "kinetic_energy": "Ni 46%, Ga 31%, Sb 16%"}, {"frequency_cm-1": 217, "symmetry": "E (⊥ c)", "relative_intensity": 8, "raman_active": true, "kinetic_energy": "Ga 46%, Ni 28%, Sb 23%"}, {"frequency_cm-1": 233, "symmetry": "E (⊥ c)", "relative_intensity": 4, "raman_active": true, "kinetic_energy": "Ni 73%, Ga 16%"}, {"frequency_cm-1": 277, "symmetry": "E (⊥ c)", "relative_intensity": 4, "raman_active": true, "kinetic_energy": "Ni 41%, O 35%"}, {"frequency_cm-1": 292, "symmetry": "A (∥ c)", "relative_intensity": 43, "raman_active": true, "kinetic_energy": "Ni 46%, O 35%"}, {"frequency_cm-1": 317, "symmetry": "E (⊥ c)", "relative_intensity": 2, "raman_active": true, "kinetic_energy": "O 69%, Ni 16%"}, {"frequency_cm-1": 347, "symmetry": "A (∥ c)", "relative_intensity": 29, "raman_active": true, "kinetic_energy": "O 45%, Sb 25%, Ni 23%"}, {"frequency_cm-1": 354, "symmetry": "E (⊥ c)", "relative_intensity": 64, "raman_active": true, "kinetic_energy": "O 91%"}, {"frequency_cm-1": 427, "symmetry": "E (⊥ c)", "relative_intensity": 100, "raman_active": true, "kinetic_energy": "O 90%"}, {"frequency_cm-1": 428, "symmetry": "A (∥ c)", "relative_intensity": 0, "raman_active": true, "kinetic_energy": "O 98%"}, {"frequency_cm-1": 455, "symmetry": "A (∥ c)", "relative_intensity": 37, "raman_active": true, "kinetic_energy": "O 94%"}, {"frequency_cm-1": 484, "symmetry": "E (⊥ c)", "relative_intensity": 88, "raman_active": true, "kinetic_energy": "O 92%"}, {"frequency_cm-1": 547, "symmetry": "A (∥ c)", "relative_intensity": 2, "raman_active": true, "kinetic_energy": "O 100%"}, {"frequency_cm-1": 551, "symmetry": "E (⊥ c)", "relative_intensity": 15, "raman_active": true, "kinetic_energy": "O 97%", "motion": "stretches Sb–O and Ga–O"}, {"frequency_cm-1": 610, "symmetry": "A (∥ c)", "relative_intensity": 39, "raman_active": true, "kinetic_energy": "O 95%", "motion": "stretches Sb–O"}, {"frequency_cm-1": 657, "symmetry": "E (⊥ c)", "relative_intensity": 39, "raman_active": true, "kinetic_energy": "O 96%", "motion": "stretches Sb–O and Ga–O"}, {"frequency_cm-1": 705, "symmetry": "A (∥ c)", "relative_intensity": 0, "raman_active": true, "kinetic_energy": "O 100%", "motion": "stretches Sb–O and Ga–O"}]}, "structure": {"cell": {"a": 5.109, "c": 13.673}, "sites": [["Ni", "3a", 0, 0, 0], ["Ni", "3a", 0, 0, 0.4968], ["Ga", "3a", 0, 0, 0.2068], ["Sb", "3a", 0, 0, 0.7008], ["O", "9b", 0.0399, 0.6829, 0.2695], ["O", "9b", 0.0403, 0.3559, 0.7695]], "relaxed_in": "r²SCAN+U (U = 2.4 eV on Ni)", "starting_structure": "a calculated one from the Alexandria database"}, "ground_state": {"method": "r²SCAN+U", "program": "dft", "energy_above_hull_meV_per_atom": 34, "magnetic_order": "ferrimagnetic"}, "notes_on_the_results": {"notes": ["The second strongest line, at 484 cm⁻¹, is 88% as strong as the strongest, so a small error could make them change places.", "The Born charges, as means over directions and each element's atoms, are 1.99 for Ni, 3.55 for Ga, 4.73 for Sb and −2.04 for O. A line's dipole needn't follow from the mean Born charges, since their principal values run from −2.63 to −1.48 for O.", "The remaining notes are on the crystal's structure and ground state.", "Its opposed Ni moments are equal, as in an antiferromagnet, and it counts as ferrimagnetic only because no symmetry relates their sites."]}, "run_times": {"this_property": ["r²SCAN+U finite-difference Γ-point phonons with their ground state (10 atoms, 162 k-points, spin-polarised): 97 s on 16 vCPUs (AMD EPYC).", "r²SCAN+U single point with Berry-phase polarisation (10 atoms, 6×6×6 k-mesh, spin-polarised): 15 s on 4 vCPUs (AMD EPYC).", "r²SCAN+U single point with Berry-phase polarisation, 20 runs (10 atoms, 6×6×6 k-mesh, spin-polarised): 10 to 24 s each on 16 vCPUs, summing to 4.8 min.", "HSE06 single point (10 atoms, 50 k-points, spin-polarised): 24 s on 16 vCPUs (AMD EPYC).", "HSE06 DFPT permittivity and Born charges with their ground state (10 atoms, 50 k-points, further k-points of its own for the field's response, spin-polarised): 1.8 min on 16 vCPUs (AMD EPYC).", "Together these used 2.3 vCPU-hours."]}}